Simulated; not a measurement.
{"formula": "Mn2Fe5AlB2", "space_group": "P4/mbm", "property": "relaxed structure and formation energy", "method": {"name": "r²SCAN", "program": "dft", "known_error": "On magnetic metals in our tests, it missed measured formation enthalpies by 0.08 eV per atom and volumes by 2% on average. Its competing phases and elements may have used any of our builds. Put on one zero, their energies agreed within 0.13 meV per atom in nine of ten, but about one magnetic run in fifty ended in another state."}, "notes": ["A learned potential took the relaxation's first steps, and DFT finished it. No distortion of lower symmetry was looked for, except any that an order of spins or orbitals brings, so the crystal may be unstable against one.", "The hull is built from a list of measured and predicted phases of these elements, in the same method. Most of those were relaxed by a learned potential and then loosely by DFT, which in a few left the potential's cell as it was.", "In our tests the cohesive energies of 22 transition metals missed by 0.4 eV per atom on average, and a compound carries its elements' errors in proportion.", "The states at the Fermi level are averaged over about 0.1 eV.", "A label such as Fe1 counts that element's sites, in the structure's order.", "Our list of phases has no other structure of this formula, so none was compared.", "r²SCAN puts the magnetic metals Cr, Fe and Co too low in energy beside many of their compounds, so one that has been made can seem unstable, most of all where that element is among its competing phases. In our tests, the formation energies of CoSb, Co₂P, Zr₂Co, HfCo₂, FeGe, FeSi and Cr₃Si lay about 0.1 to 0.2 eV per atom above measured ones, but those of Pt's alloys with Cr or Fe (CrPt₃, FePt, FePt₃ and Fe₃Pt) lay about as far below.", "r²SCAN can give a metal moments that are too large, or that the real one lacks, and can choose the wrong order."], "structure": {"cell": {"a": 8.582, "c": 2.829}, "sites": [["Mn", "4g", 0.1756, 0.6756, 0], ["Fe", "2c", 0, 0.5, 0.5], ["Fe", "8j", 0.0685, 0.218, 0.5], ["Al", "2a", 0, 0, 0], ["B", "4g", 0.3766, 0.8766, 0]], "relaxed_in": "r²SCAN", "before_relaxation": {"source": "a calculated one from the Alexandria database", "space_group": "P4/mbm", "cell": {"a": 8.495, "c": 2.825}, "sites": [["Mn", "4g", 0.1765, 0.6765, 0], ["Fe", "2c", 0, 0.5, 0.5], ["Fe", "8j", 0.0685, 0.2173, 0.5], ["Al", "2a", 0, 0, 0], ["B", "4g", 0.3761, 0.8761, 0]]}}, "values": {"formation_energy_eV_per_atom": -0.118, "energy_above_hull_meV_per_atom": 152, "cohesive_energy_eV_per_atom": 4.69, "band_gap_eV": 0.0, "states_at_fermi_level_per_eV_per_atom": 0.18, "unenhanced_sommerfeld_coefficient_mJ_per_K2_per_mol_of_atoms": 0.42, "density_g_per_cm3": 6.98, "volume_Å3_per_atom": 10.42, "magnetic_order": "ferrimagnetic", "kind_of_order_is_decided_in_this_method": true, "net_moment_μB_per_formula_unit": 3.0, "dimensions_of_bonding": 3, "is_polar": false, "nearest_neighbours_Å": {"Fe–B": 2.02, "Fe–Al": 2.42, "Mn–B": 2.44}, "neighbours": {"Mn": "3 B (1 at 2.44 and 2 at 2.60 Å), 10 Fe (2 at 2.56, 4 at 2.64 and 4 at 2.69 Å) and 2 Mn at 2.83 Å", "Fe1": "4 B at 2.06 Å, 6 Fe (4 at 2.49 and 2 at 2.83 Å) and 4 Mn at 2.56 Å", "Fe2": "2 B at 2.02 Å (89° apart), 2 Al at 2.42 Å, 6 Fe at 2.49 to 2.83 Å and 4 Mn (2 at 2.64 and 2 at 2.69 Å)", "Al": "8 Fe at 2.42 Å [cube]", "B": "6 Fe (4 at 2.02 and 2 at 2.06 Å) and 3 Mn (1 at 2.44 and 2 at 2.60 Å)"}, "shortest_distances_of_other_pairs_Å": {"Al–Al": 2.83, "Mn–Al": 3.17}, "lowest_mixture_of_other_formulas": [{"formula": "Fe5Al", "space_group": "C2/m", "share_of_atoms": 0.6, "formation_energy_eV_per_atom": -0.138, "structure_is_by_analogy": true}, {"formula": "MnB", "space_group": "Pnma", "share_of_atoms": 0.4, "formation_energy_eV_per_atom": -0.468, "structure_is_from": "the Materials Project"}], "energy_above_that_mixture_meV_per_atom": 152}, "notes_on_the_results": {"notes": ["The formation energy is relative to antiferromagnetic δ-Mn (lower in r²SCAN than its usual form), ferromagnetic bcc Fe, fcc Al and α-rhombohedral B.", "It has no gap, as the valence and conduction bands overlap, by at least 0.65 eV."]}, "run_times": {"relaxation_and_ground_state": ["The learned potential PET-OMat, first guess at the structure, which DFT may not use (20 atoms): 8 s on 4 vCPUs (Intel Xeon).", "r²SCAN single point, 14 runs (20 atoms, spin-polarised): from 20 s (72 k-points) to 75 s (126 k-points, light settings) on 4 vCPUs (Intel Xeon), summing to 9.0 min.", "r²SCAN single point, 27 runs (spin-polarised): from 11 s (20 atoms, 144 k-points, light settings) to 66 s (40 atoms, 72 k-points, light settings) on 16 vCPUs, summing to 11 min.", "r²SCAN relaxation, 8 runs (20 atoms, spin-polarised): from 26 s (192 k-points, 4 steps) to 78 s (192 k-points, 12 steps) on 16 vCPUs (Intel Xeon), summing to 6.9 min.", "r²SCAN single point with band energies, 6 runs (20 atoms, 384 k-points, spin-polarised): from 18 s (bands at 20 k-points) to 81 s (bands at 377 k-points) on 16 vCPUs (Intel Xeon), summing to 3.3 min.", "Together these used 6.2 vCPU-hours."]}}